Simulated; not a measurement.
{"formula": "GaTa(PO4)2(SO4)", "space_group": "Cc", "property": "band gap", "method": {"name": "HSE06, without phonons or spin–orbit coupling, but for the values that name the coupling", "program": "dft"}, "notes": ["The change that spin–orbit coupling makes to the gap is from HSE06 made self-consistent with it.", "Coordinates of k are in the reciprocal axes of the conventional cell."], "values": {"band_gap_eV": 5.18, "gap_type": "direct", "valence_top_at": "zone-boundary point k = (1, 0, 0)", "conduction_bottom_at": "zone-boundary point k = (1, 0, 0)", "least_direct_gap_eV": 5.18, "band_gap_with_spin_orbit_eV": 5.13, "least_direct_gap_with_spin_orbit_eV": 5.13}, "structure": {"cell": {"a": 14.775, "b": 8.542, "c": 8.824, "beta": 124.33}, "sites": [["Ga", "4a", -0.0072, 0.2483, -0.0009], ["Ta", "4a", 0.215, 0.2583, 0.6424], ["P", "4a", 0.0943, 0.4707, 0.8118], ["P", "4a", 0.4628, 0.408, 0.8044], ["S", "4a", 0.2521, 0.1069, 0.3246], ["O", "4a", 0.0398, 0.3662, 0.8717], ["O", "4a", 0.0169, 0.4281, 0.1505], ["O", "4a", 0.0699, 0.1697, 0.4669], ["O", "4a", 0.1487, 0.1712, 0.1773], ["O", "4a", 0.1832, 0.4263, 0.4755], ["O", "4a", 0.1653, 0.369, 0.7677], ["O", "4a", 0.2683, 0.1278, 0.5055], ["O", "4a", 0.2526, 0.0671, 0.8027], ["O", "4a", 0.3408, 0.1749, 0.3207], ["O", "4a", 0.3662, 0.3262, 0.8005], ["O", "4a", 0.4633, 0.4199, 0.3367], ["O", "4a", 0.448, 0.3764, 0.6239]], "relaxed_in": "r²SCAN", "starting_structure": "a calculated one from the Materials Project"}, "ground_state": {"method": "r²SCAN", "program": "dft", "energy_above_hull_meV_per_atom": 10, "band_gap_eV": 4.01, "band_gap_with_spin_orbit_eV": 3.95, "magnetic_order": "none"}, "notes_on_the_results": {"notes": ["The valence bands are as high at Γ, to within 0.01 eV."], "on_the_method": {"known_error": "In our tests on 35 oxides of early transition metals to which it gave over 4 eV, HSE06's gap was always wider than the measured one, mostly an edge of absorption, by 1.0 eV on average."}}, "run_times": {"this_property": ["HSE06 single point with band energies, 2 runs (34 atoms): 17 s (2×2×2 k-mesh, bands at 1 k-point) and 60 s (16 k-points, bands at 4 k-points) on 16 vCPUs (AMD EPYC).", "HSE06+SOC single point with band energies (34 atoms, 2×2×2 k-mesh, bands at 1 k-point): 67 s on 32 vCPUs (AMD EPYC).", "Together these used 56 vCPU-minutes."]}}